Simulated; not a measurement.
{"formula": "ZnSe2O5", "space_group": "Pbcn", "property": "point defect", "of": {"defect": "interstitial O"}, "method": {"name": "r²SCAN supercell at one k-point, searched from several starting structures in PBEsol, corrected for its size, and set against HSE06's band edges", "program": "VASP 6.6.1, with our DFT code for the band edges and the permittivity, and pydefect 0.10.1 for the correction", "known_error": "This sort of defect wasn't checked systematically, but donors' levels deeper than 0.1 eV were 0.4 eV from measured ones on average, and anion vacancies' 0.6 eV, and localised holes were up to 0.8 eV too deep; formation energies were 0.5 eV off for Schottky and Frenkel pairs, nearly all in halides, and a like calculation of neutral oxygen vacancies was 0.8 eV off."}, "notes": ["Charges from 0 to −2 were calculated, in a supercell of 128 atoms whose images lie 12.5 Å apart. There, at one mean-value k-point, away from Γ, VASP relaxed nine defect structures with PBEsol, and then, with r²SCAN, the best at each charge that the defect held. A relaxation stops, often at its first step in the second functional, once it is predicted to gain under 4 meV more in the first or 8 meV in the second, and that gain is counted. One that runs out of steps may have up to 50 meV left. The size correction (after Kumagai and Oba) uses a static permittivity of 9.5 to 15.0 by axis.", "The remaining notes are on the crystal's structure and ground state.", "The gap in r²SCAN is typically 20 to 30% too narrow, by our tests."], "caution": "Some of these results are doubtful; see the notes after them.", "values": {"host_band_gap_eV": 4.41, "stable_charges": [0, -1, -2], "further_charges_may_be_stable": true, "transition_levels": [{"charges": "0/-1", "above_valence_band_eV": 2.05, "below_conduction_band_eV": 2.35}, {"charges": "-1/-2", "above_valence_band_eV": 2.07, "below_conduction_band_eV": 2.34, "kind": "hole localised at the defect"}], "formation_energy_with_fermi_level_at_valence_band_top_eV": {"0": 2.63, "-1": 4.68, "-2": 6.75}, "formation_energy_with_fermi_level_in_mid_gap_eV": 2.34, "growth_for_these_energies": {"chemical_potentials_from_elements_at_0_K_eV": {"O": -1.08}, "in_equilibrium_with": ["elemental Se", "solid ZnSeO₃ from the Materials Project"]}, "unpaired_electrons": {"0": 0, "-1": 1, "-2": 0}}, "structure": {"cell": {"a": 6.801, "b": 10.436, "c": 6.055}, "sites": [["Zn", "4c", 0, 0.0597, 0.25], ["Se", "8d", 0.1319, 0.3453, 0.0296], ["O", "4c", 0, 0.4309, 0.25], ["O", "8d", 0.1579, 0.0668, 0.5448], ["O", "8d", 0.1951, 0.2097, 0.1569]], "relaxed_in": "r²SCAN", "starting_structure": "a calculated one from the Materials Project"}, "ground_state": {"method": "r²SCAN", "program": "our DFT code", "energy_above_hull_meV_per_atom": 0, "magnetic_order": "none"}, "notes_on_the_results": {"notes": ["Aligned by the mean electrostatic potential, HSE06's valence-band top lies 0.54 eV below r²SCAN's, and its conduction-band bottom 0.36 eV above r²SCAN's, whose gap is 3.50 eV with the supercell's settings. Unless it is said below, a deep level stays put while those edges move, so its depth changes by that edge's shift.", "At the level (−1/−2) the hole is localised on and around one O (one with 1 Se neighbour). Its energy is taken from the orbital that it empties, in the distorted cell with that orbital filled, since r²SCAN would spread it out, and moves with the valence-band top from r²SCAN to HSE06. In our tests holes that spread this far over their neighbours came out 0.2 to 0.3 eV too deep in a cell of the usual size.", "At a charge of −2, it has 1 Se at 1.61 Å, and 2 O atoms have moved 0.8 Å away from it. At a charge of 0, it has 1 O at 1.44 Å, and one O atom has moved 0.7 Å away from it. At a charge of −1 the defect has the localised hole. 27% of its orbital is on one O, with 24% on one Se and 36% in all on three more O nearby. The first O's bond to Se, of 1.61 Å, hardly changes. Another bond of 1.91 Å, between one O and one Se, lengthens by 0.41 Å.", "By these energies the crystal can't form from O₂ at 1000 K and 1 bar (−1.10 eV for O), so the growth that needs the least of that gas is taken, whether or not it is the best. From its element at 0 K, whatever else that would form, it costs 1.08 eV less.", "The following capture's numbers are only for information, and aren't settled, since the carrier is loosely trapped, and in GaN such a one's emission came out 0.8 eV too low. At a charge of −1 the defect can capture an electron from the conduction-band bottom, which frees 2.34 eV. The atoms then move, by 4.6 amu^½ Å in mass-weighted distance, and give 1.31 eV to phonons, so the emission peaks at 1.03 eV. Of that relaxation, 0.37 eV is the correction for the cell's size, mostly for the ions' polarisation beyond it. The motion and its forces are only those within the cell. By the forces that set off that motion, the phonons' mean energy is 59 meV, and so the Huang–Rhys factor is 22. That makes the band 0.66 eV wide at half its height in the cold, and 0.73 eV at 300 K. The two states' parabolas cross 0.20 eV up, which is the classical barrier to capture without light. Any error in HSE06's gap passes into these energies.", "No run was made at a positive charge, since the search stops where PBEsol shows no level of the defect's own for more holes, so such a state isn't ruled out.", "With the Fermi level less than 1.03 eV below the conduction-band bottom its energy is below zero, so it would form until it had pushed the Fermi level back.", "The charge −1 is stable by only 0.01 eV, which is within this method's error, so it may not be stable at all. Only its likeliest places were calculated, so a lower one may have been missed. Only the nearest neighbours are listed, so longer bonds may be left out. HSE06 often makes so wide a gap too narrow, by a few tenths of an eV or, in the widest, by over 2 eV, so levels may lie further from one edge or both than is given, and one just inside the true gap may be missed. The edges' error also passes into the formation energies of charged states, and of those with a shallow or localised carrier."]}, "run_times": {"this_property": ["Our DFT code, r²SCAN single point (32 atoms, 24 k-points): 18 s on 4 vCPUs (AMD EPYC).", "Our DFT code, HSE06 single point with band energies (32 atoms, 18 k-points, bands at 1 k-point): 2.3 min on 16 vCPUs (AMD EPYC).", "Our DFT code, r²SCAN single point with band energies (32 atoms, 75 k-points, bands at 4 k-points): 12 s on 16 vCPUs (AMD EPYC).", "Our DFT code, r²SCAN DFPT Γ-point phonons, permittivity and Born charges with their ground state (32 atoms, 24 k-points, further k-points of its own for the field's response): 1.7 min on 16 vCPUs (AMD EPYC).", "pydefect, finite-size charge corrections, 11 runs: 2 to 7 s each on 4 vCPUs (AMD EPYC), summing to 38 s.", "Its runs, timed or not, include those on the perfect crystal, and any on an element, but not those behind its hull of competing phases."]}}